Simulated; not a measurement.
{"formula": "Ba2BeNpS5", "space_group": "Cmc2_1", "property": "Bader charges", "method": {"name": "r²SCAN+rVV10, with Bader's analysis of the density", "program": "our DFT code", "known_error": "In our tests on over 100 crystals, our DFT code's and VASP's mean charges of an element differed by 0.01 e in the median, and by about 0.3 e at most, in perchlorates, where our DFT code's match a calculation with all the electrons."}, "notes": ["Sites are numbered by element in the order of the structure's list, and are given only where an element's atoms differ by 0.05 e or more.", "A Bader charge is not an oxidation state: in a salt it's usually smaller, and in an alloy it also counts how the atoms share the space.", "Our own script averages the atoms' charges, and gives any maximum of the density on a bond between two like atoms of a non-metal or metalloid to those atoms.", "The values leave out spin–orbit coupling.", "The remaining notes are on the crystal's structure and ground state.", "A partly filled 5f shell has several states in r²SCAN, and a calculation can end in one that is up to 0.1 eV per atom above the lowest, with another gap and another ranking of the magnetic orders.", "The ground state's moments on neptunium are the spins alone, without the orbital moments that spin–orbit coupling brings. The real moments on neptunium, and their order, may be quite different, or they may vanish.", "r²SCAN puts the filled 5f levels of neptunium too high and the empty ones too low, so the real gap may be much wider than r²SCAN's.", "With spin–orbit coupling a gap in r²SCAN+rVV10 is usually too narrow, so it needn't be nearer the real one than the gap without.", "r²SCAN+rVV10 can choose the wrong magnetic order, or give one to a crystal that really has none."], "caution": "The crystal's structure or ground state is in some doubt; see the notes after the results.", "structure": {"cell": {"a": 4.067, "b": 17.366, "c": 12.924}, "sites": [["Ba", "4a", 0, 0.1152, 0], ["Ba", "4a", 0, 0.1234, 0.3526], ["Be", "4a", 0, 0.4419, 0.2763], ["Np", "4a", 0, 0.1901, 0.6643], ["S", "4a", 0, 0.0383, 0.6903], ["S", "4a", 0, 0.3028, 0.0247], ["S", "4a", 0, 0.3185, 0.3083], ["S", "4a", 0, 0.34, 0.6748], ["S", "4a", 0, 0.5001, 0.4115]], "relaxed_in": "r²SCAN+rVV10", "starting_structure": "a calculated one from the Alexandria database"}, "values": {"mean_charges_e": {"Ba": 1.48, "Be": 1.66, "Np": 2.03, "S": -1.33}, "charges_of_unlike_sites_e": {"S1": -1.36, "S2": -1.22, "S3": -1.36, "S4": -1.23, "S5": -1.5}, "mean_basin_volumes_Å3": {"Ba": 25.8, "Be": 2.4, "Np": 19.1, "S": 31.0}}, "ground_state": {"method": "r²SCAN+rVV10", "program": "our DFT code", "energy_above_hull_meV_per_atom": 43, "magnetic_order": "antiferromagnetic"}, "notes_on_the_results": {"notes": ["The remaining notes are on the crystal's structure and ground state.", "The ground state's band edges weren't searched for again with spin–orbit coupling, so its gap with that may be too wide."]}, "run_times": {"this_property": ["Our DFT code, r²SCAN+rVV10 single point with Bader charges (36 atoms, 48 k-points, spin-polarised): 12 min on 16 vCPUs (Intel Xeon)."]}}